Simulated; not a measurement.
{"material": "amorphous Si₆₆Mg₃₄ oxynitride with 8% N", "family": "silicate, aluminate and oxynitride glasses", "design": {"Al": 0, "Mg": 34, "Sr": 0, "La": 0, "Y": 0, "Sc": 0, "Ta": 0, "Ti": 0, "nitrogen": 8}, "nominal_atomic_percent": {"Si": 25.42, "Mg": 13.1, "O": 56.56, "N": 4.92}, "method": "A learned potential (a NEP fitted to r²SCAN) cooled 16 melts of about 401 atoms from 4020 K at 7 K/ps in LAMMPS. Anions were kept from pairing in the melts, and any percentage of N in the name is of the anions. The densities and neighbours are the potential's, at 300 K, over the 16 that stayed amorphous. The mean coordination counts the anions around a cation, which lie within 2.7 Å of Mg and 2.1 Å of Si, or 0.1 Å more for nitrogen. The neighbours are counted in the same way. The rest are means over small cells, which the potential quenched faster. r²SCAN in the DFT code relaxed the atoms without spin, in a cell whose volume the potential had set, and HSE06 was run on the result. A gap lies between a cell's highest filled and lowest empty levels at Γ, so tail and defect states count. The formation energy is from the elements' crystals and O₂ and N₂ molecules, with no correction. The quench is many orders of magnitude faster than any real melt's, and the glass has no hydrogen or pores, so a deposited film may be denser or lighter. This composition may crystallise, unmix or lose nitrogen when it is really melted.", "check_against_measurements": {"summary": "This method's density was compared with 56 measurements on bulk silicate, aluminate and oxynitride glasses, of which 23 were new after the potential's last refit. It was 4% low on average and 11% low at worst, in the only glass with Ta, and a change between two glasses was off by 3.7% (root mean square). Only one glass had Ti, and every one with nitrogen also had Mg, Sr, Sc, Y or La. The number density is the same quantity over the known mean mass, so it has the same errors. No deposited film was compared, and nor was any gap, formation energy or coordination number.", "properties": {"density": {"bar": "met", "least_change_taken_as_resolved": "8%"}, "number density": {"bar": "met", "least_change_taken_as_resolved": "8%"}}}, "density_g_per_cm3": {"mean": 2.527, "standard_error": 0.009}, "atoms_per_nm3": {"mean": 75.854, "standard_error": 0.285}, "mean_coordination": {"mean": 4.234, "standard_error": 0.01}, "formation_energy_ev_per_atom": {"mean": -2.741, "standard_error": 0.003}, "r2scan_gap_ev": {"mean": 3.693, "standard_error": 0.115}, "hse06_gap_ev": {"mean": 4.653, "standard_error": 0.118}, "each_glass_density_g_per_cm3": [2.611, 2.497, 2.475, 2.476, 2.537, 2.522, 2.56, 2.57, 2.532, 2.523, 2.554, 2.549, 2.506, 2.492, 2.482, 2.543], "neighbours": {"Mg": {"O": {"number": 4.38, "distance_angstrom": 2.086}, "N": {"number": 0.3, "distance_angstrom": 2.193}}, "Si": {"O": {"number": 3.533, "distance_angstrom": 1.635}, "N": {"number": 0.471, "distance_angstrom": 1.713}}}, "small_cells": {"asked": 6, "relaxed": 6, "with_hse06": 6, "whose_relaxation_ended_early": 0, "with_crystalline_order": 0}, "run_times": ["a learned potential's quench at 7 K/ps in LAMMPS, 4 melts to a run, 4 runs (400 to 402 atoms): 3,462 to 3,530 s each on 4 vCPUs (AMD EPYC).", "a learned potential's quench of 6 small cells in LAMMPS (78 atoms): 191 s on 4 vCPUs (Intel Xeon).", "r²SCAN relaxation, 6 runs (78 to 83 atoms): 19 to 32 s each on 16 vCPUs (AMD EPYC).", "r²SCAN single point, 6 runs (78 to 83 atoms): 5 to 8 s each on 16 vCPUs (AMD EPYC).", "HSE06 single point, 6 runs (78 to 83 atoms): 12 to 26 s each on 16 vCPUs (AMD EPYC)."]}